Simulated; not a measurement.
{"formula": "Cs3AlO3", "space_group": "P2_1/c", "property": "dielectric response", "method": {"name": "r²SCAN perturbation theory, at 0 K", "program": "our DFT code", "known_error": "In our tests against measurements, in r²SCAN, electronic permittivities of main-group and closed-shell compounds were typically 4% too high (65 crystals), and static ones under 20 were 4% off (85, mostly measured at room temperature)."}, "notes": ["The indices and the reflectance, at normal incidence, hold well below the gap and above the vibrations, and the polarisability is by Clausius and Mossotti's relation. A single permittivity is a mean over directions, and the single index and the reflectance follow from the mean electronic permittivity. The principal indices are listed lowest first, and the birefringence is their spread.", "Tensors have x along a and y in the plane of a and b, and a Born tensor is that of the atom at its site's listed position, with a row for each direction of the field. An element's sites are numbered in the structure's order.", "The listed frequencies are harmonic, at Γ and transverse, with each degenerate set given once. Stability away from Γ wasn't calculated.", "The remaining notes are on the crystal's structure and ground state.", "The gap in r²SCAN is typically 20 to 30% too narrow, by our tests."], "values": {"static_permittivity": 11.1, "electronic_permittivity": 3.1, "ionic_permittivity": 7.99, "refractive_index": 1.76, "principal_refractive_indices": [1.745, 1.746, 1.788], "birefringence": 0.043, "reflectance_below_the_gap": 0.076, "electronic_polarisability_Å3_per_formula_unit": 16.3, "static_permittivity_tensor": [[11.5, 0, 0.11], [0, 12.3, 0], [0.11, 0, 9.44]], "electronic_permittivity_tensor": [[3.15, 0, -0.07], [0, 3.04, 0], [-0.07, 0, 3.09]], "born_charges_e": [{"site": "Cs1", "mean": 1.32, "tensor": [[1.79, 0.04, 0.04], [0.08, 1.1, -0.06], [0.06, -0.04, 1.07]]}, {"site": "Cs2", "mean": 1.32, "tensor": [[1.35, -0.08, 0.09], [-0.06, 0.93, -0.01], [0.06, 0.02, 1.68]]}, {"site": "Cs3", "mean": 1.34, "tensor": [[1.05, 0.05, -0.2], [0.05, 1.55, -0.2], [-0.2, -0.18, 1.4]]}, {"site": "Al", "mean": 2.21, "tensor": [[2.45, -0.33, -0.14], [-0.36, 1.95, -0.01], [-0.03, -0.02, 2.22]]}, {"site": "O1", "mean": -2.08, "tensor": [[-2.18, 0.09, -0.01], [0.09, -1.78, 0.08], [-0.04, 0.05, -2.27]]}, {"site": "O2", "mean": -2.1, "tensor": [[-2.21, 0.11, 0.23], [0.13, -1.74, 0.04], [0.15, 0.09, -2.34]]}, {"site": "O3", "mean": -2.01, "tensor": [[-2.25, -0.11, 0], [-0.19, -2.02, -0.04], [-0.01, -0.02, -1.76]]}], "infrared_active_frequencies_cm-1": [24, 34, 34, 46, 47, 50, 52, 60, 63, 68, 68, 74, 84, 86, 89, 114, 139, 141, 142, 144, 163, 167, 174, 189, 192, 292, 299, 343, 348, 434, 434, 606, 607, 613, 633, 672, 689, 735, 736], "permittivity_that_each_adds": [0.24, 0.11, 0.61, 0.51, 0.03, 0.22, 0.12, 0.2, 0.24, 0.0, 0.19, 0.08, 0.07, 0.05, 0.01, 1.48, 1.49, 0.06, 1.47, 0.06, 0.01, 0.0, 0.03, 0.0, 0.0, 0.05, 0.04, 0.02, 0.11, 0.05, 0.0, 0.02, 0.07, 0.08, 0.04, 0.03, 0.06, 0.12, 0.0], "other_optical_frequencies_cm-1": [26, 38, 41, 43, 46, 46, 56, 56, 63, 70, 70, 73, 82, 83, 88, 94, 94, 97, 119, 124, 131, 136, 151, 157, 273, 277, 292, 294, 306, 308, 385, 388, 460, 466, 523, 524, 625, 626, 718, 718, 750, 750], "highest_polar_longitudinal_frequency_cm-1": 781}, "structure": {"cell": {"a": 7.922, "b": 12.763, "c": 7.209, "beta": 114.61}, "sites": [["Cs", "4e", 0.019, 0.1509, 0.4369], ["Cs", "4e", 0.2258, 0.0625, 0.0144], ["Cs", "4e", 0.4266, 0.6959, 0.6317], ["Al", "4e", 0.3592, 0.5446, 0.0138], ["O", "4e", 0.1731, 0.5994, 0.8032], ["O", "4e", 0.3346, 0.5614, 0.2421], ["O", "4e", 0.4142, 0.0892, 0.4678]], "relaxed_in": "r²SCAN", "starting_structure": "a calculated one from the Materials Project"}, "ground_state": {"method": "r²SCAN", "program": "our DFT code", "energy_above_hull_meV_per_atom": 0, "magnetic_order": "none"}, "notes_on_the_results": {"notes": ["Of the 7.99 that the ions add to the mean permittivity, 1.49 comes from the vibration at 139 cm⁻¹ (kinetic energy 54% O, 26% Cs and 21% Al), 1.48 from that at 114 cm⁻¹ (53% O, 28% Cs and 18% Al) and 1.47 from that at 142 cm⁻¹ (53% O, 25% Cs and 22% Al). The lowest vibration that adds 0.1 or more is at 24 cm⁻¹ (85% Cs), and adds 0.24. The polar vibrations' mean frequency, weighted by what each adds and taken over inverse squares, is 65 cm⁻¹.", "The lowest optical vibration's kinetic energy is 85% Cs, and the highest one's 52% O and 48% Al.", "The structure's symmetry forbids piezoelectricity.", "The remaining notes are on the crystal's structure and ground state.", "An estimate puts this formula's other structure higher. It rests on a stored DFT result in ABINIT's r²SCAN, shifted by a fit to the scale of our DFT code's r²SCAN. Only the shift depends on a structure that a learned potential relaxed."]}, "run_times": {"this_property": ["Our DFT code, r²SCAN DFPT Γ-point phonons, permittivity and Born charges with their ground state (28 atoms, 32 k-points, further k-points of its own for the field's response): 97 s on 16 vCPUs (AMD EPYC)."]}}